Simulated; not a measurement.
{"formula": "CaRh4As2", "space_group": "P4_2/mnm", "property": "plasma frequency and Fermi velocity", "method": {"name": "r²SCAN", "program": "The DFT code and BoltzTraP2 26.3.1", "known_error": "In our tests on 28 metals, its plasma frequencies missed the measured ones by 13% in the median and were mostly too high, most of all in the magnets Fe and FeSn, at 1.7 and 2.6 times the measured."}, "notes": ["BoltzTraP2 interpolated the bands from 252 irreducible k-points. The sums over the Fermi surface are at 300 K, without spin–orbit coupling. The plasma frequency is Drude's, unscreened. All electrons are taken to have one mean free path λ, which isn't calculated. Correlations that make electrons heavier are left out."], "values": {"plasma_frequency_eV": 4.06, "rms_fermi_velocity_1e5_m_per_s": 4.54, "resistivity_times_mean_free_path_1e-16_ohm_m2": 14.1, "lowest_plasma_frequency_eV": 3.0, "highest_plasma_frequency_eV": 5.62, "resistivity_times_mean_free_path_along_best_axis_1e-16_ohm_m2": 7.41, "resistivity_times_mean_free_path_along_worst_axis_1e-16_ohm_m2": 25.7}, "structure": {"cell": {"a": 7.727, "c": 3.803}, "sites": [["Ca", "2a", 0, 0, 0], ["Rh", "8i", 0.1659, 0.5738, 0], ["As", "4f", 0.2692, 0.2692, 0]], "relaxed_in": "r²SCAN", "starting_structure": "a calculated one from the Alexandria database"}, "ground_state": {"method": "r²SCAN", "program": "dft", "energy_above_hull_meV_per_atom": 35, "magnetic_order": "none"}, "notes_on_the_results": {"notes": ["The plasma frequency is 3.00 eV in the ab plane and 5.62 along c, with a root mean square of 4.06. On their own k-mesh, these sums have 0.50 states per eV and atom at the Fermi level.", "The resistivity times λ is 25.7 × 10⁻¹⁶ Ω m² in the ab plane and 7.41 along c, with a harmonic mean of 14.1."]}, "run_times": {"this_property": ["r²SCAN single point with band energies, 5 runs (14 atoms, 192 k-points): from 9 s (bands at 48 k-points) to 26 s (bands at 320 k-points) on 16 vCPUs, summing to 87 s.", "BoltzTraP2, band interpolation and Boltzmann transport, 3 runs (14 atoms, 8 bands): from 3 s (48 irreducible k-points) to 4 s (252 irreducible k-points) on 4 vCPUs, summing to 10 s.", "Together these used 24 vCPU-minutes."]}}